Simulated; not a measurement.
{"formula": "Ba4SrAu2O8", "space_group": "I4/mmm", "property": "Seebeck coefficient against doping and temperature", "of": {"carriers": "electrons"}, "method": {"name": "Boltzmann equation at a constant relaxation time, on r²SCAN's bands with spin–orbit coupling", "program": "The DFT code and BoltzTraP2 26.3.1", "known_error": "In our only tests with gaps over 1 eV in r²SCAN, on three oxides and TiCoSb, whose gaps reach 2.2 eV, it fell short of all 14 measured coefficients, typically by a third."}, "notes": ["BoltzTraP2 interpolated the bands from 76 k-points that symmetry leaves distinct, and misses further points near the edges by about 1 meV.", "Each mass is that of one parabolic band with as many electrons and the same conductivity or Seebeck coefficient.", "The values without an axis are for grains of all orientations side by side.", "While one sign of carrier conducts, the coefficient depends on how the relaxation time changes with energy, and not on its length. The second set of values has scattering in proportion to the density of states, which in doped crystals missed measurements by more, nearly always falling short, and sometimes had the wrong sign.", "The highest power factor is sought among the dopings of 10¹⁷ to 10²¹ per cm³ that give the coefficient the carriers' own sign, and leave the Fermi level within 0.5 eV of the gap.", "Doping only moves the Fermi level in the static crystal's bands, which is crude at 10²¹ per cm³. Phonon drag and polarons are left out, and whether the crystal can be so doped or so heated isn't calculated.", "The remaining notes are on the crystal's structure and ground state.", "In our tests on compounds of Rh, Ir, Pd, Pt or Au with oxygen or a halogen, the gap in r²SCAN was typically 30 to 50% narrower than HSE06's, which may itself be too wide."], "caution": "Some of these results are doubtful; see the notes after them.", "values": {"net_doping_per_cm3": [1e+18, 1e+19, 1e+20, 1e+21], "seebeck_coefficient_microvolt_per_K": {"300 K": [-481, -286, -117, -37], "600 K": [-579, -382, -196, -70], "900 K": [-640, -442, -251, -95]}, "seebeck_coefficient_with_scattering_by_density_of_states_microvolt_per_K": {"300 K": [-425, -233, -74, 6], "600 K": [-515, -318, -134, -5], "900 K": [-568, -370, -179, -23]}, "seebeck_coefficient_by_axis_microvolt_per_K": {"a": {"300 K": [-482, -287, -118, -39], "600 K": [-581, -384, -198, -73], "900 K": [-642, -444, -253, -97]}, "c": {"300 K": [-474, -278, -107, -3], "600 K": [-557, -359, -170, -12], "900 K": [-603, -405, -211, -41]}}, "conductivity_over_relaxation_time_1e18_per_ohm_m_s": {"300 K": [0.039, 0.39, 3.7, 26], "600 K": [0.036, 0.35, 3.4, 24], "900 K": [0.031, 0.31, 3.0, 22]}, "conductivity_over_relaxation_time_by_axis_1e18_per_ohm_m_s": {"a": {"300 K": [0.055, 0.55, 5.2, 38], "600 K": [0.05, 0.5, 4.8, 35], "900 K": [0.044, 0.43, 4.2, 31]}, "c": {"300 K": [0.0084, 0.083, 0.74, 3.0], "600 K": [0.0068, 0.067, 0.61, 2.6], "900 K": [0.0051, 0.051, 0.46, 2.2]}}, "undoped_seebeck_coefficient_microvolt_per_K": {"900 K": -589}, "undoped_seebeck_coefficient_with_scattering_by_density_of_states_microvolt_per_K": {"900 K": -876}, "undoped_seebeck_coefficient_by_axis_microvolt_per_K": {"a": {"900 K": -694}, "c": {"900 K": 278}}, "undoped_conductivity_over_relaxation_time_1e18_per_ohm_m_s": {"900 K": 0.00041}, "undoped_conductivity_over_relaxation_time_by_axis_1e18_per_ohm_m_s": {"a": {"900 K": 0.00055}, "c": {"900 K": 0.00013}}, "undoped_carriers_of_each_sign_per_cm3": {"900 K": 1.1e+16}, "fermi_level_above_the_conduction_band_bottom_eV": {"300 K": [-0.08, -0.02, 0.07, 0.3], "600 K": [-0.22, -0.1, 0.04, 0.28], "900 K": [-0.39, -0.21, -0.01, 0.25]}, "conductivity_mass_in_electron_masses": {"300 K": [0.72, 0.72, 0.76, 1.1], "600 K": [0.79, 0.8, 0.83, 1.2], "900 K": [0.91, 0.92, 0.96, 1.3]}, "seebeck_mass_in_electron_masses": {"300 K": [0.91, 0.91, 0.94, 1.3], "600 K": [0.97, 0.97, 1.0, 1.2], "900 K": [1.0, 1.0, 1.1, 1.1]}, "highest_power_factor_over_relaxation_time_1e10_W_per_m_K2_s": {"300 K": 5.1, "600 K": 14, "900 K": 24}, "doping_at_that_power_factor_per_cm3": {"300 K": 8e+19, "600 K": 3e+20, "900 K": 4e+20}, "seebeck_coefficient_at_that_power_factor_microvolt_per_K": {"300 K": -129, "600 K": -131, "900 K": -153}, "gap_of_these_bands_eV": 1.62}, "structure": {"cell": {"a": 8.555, "c": 6.987}, "sites": [["Ba", "8h", 0.2773, 0.2773, 0], ["Sr", "2a", 0, 0, 0], ["Au", "4d", 0, 0.5, 0.25], ["O", "16n", 0, 0.2614, 0.231]], "relaxed_in": "r²SCAN", "starting_structure": "a calculated one, made by putting other elements into a structure from the Materials Project or the Crystallography Open Database and relaxing it with the learned potential PET-OMat"}, "ground_state": {"method": "r²SCAN", "program": "dft", "energy_above_hull_meV_per_atom": 37, "magnetic_order": "none"}, "notes_on_the_results": {"notes": ["The bands have a gap of 1.62 eV, against a gap of 1.59 eV without spin–orbit coupling.", "Within 0.3 eV of their bottom, the conduction bands have minima at the zone-boundary point k = (1, 0, 0) (one valley). Here k is in the reciprocal axes of the conventional cell. Valleys with a barrier of under 15 meV between them count as one.", "The undoped values hang on the gap, and the coefficient above all on the assumption that electrons and holes have the same relaxation time. At 900 K they hold only for a perfect crystal, since a real one's defects can outnumber so few carriers. At 900 K the coefficient can be tens of μV/K off, since the sums count no state over 18 kT from the Fermi level. At 300 and 600 K the gap is too wide for the sums to give them."]}, "run_times": {"this_property": ["r²SCAN+SOC single point with band energies, 3 runs (15 atoms, 32 k-points): from 11 s (bands at 30 k-points) to 19 s (bands at 23 k-points) on 16 vCPUs, summing to 47 s.", "BoltzTraP2, band interpolation and Boltzmann transport (15 atoms, 12 bands, 76 irreducible k-points): 5 s on 4 vCPUs (AMD EPYC).", "BoltzTraP2, band interpolation and search for valleys (15 atoms, 12 bands, 76 irreducible k-points): 2 s on 4 vCPUs (AMD EPYC).", "Together these used 13 vCPU-minutes."]}}